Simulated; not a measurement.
{"formula": "EuMg2Sb2", "space_group": "P-3m1", "property": "relaxed structure and formation energy", "method": {"name": "r²SCAN+rVV10", "program": "dft", "known_error": "On compounds with a large volume per atom in our tests, it missed measured formation enthalpies by 0.06 eV per atom and volumes by 1.7% on average. Its competing phases and elements may have used one too. Put on one zero, their energies agreed within 0.13 meV per atom in nine of ten, but about one magnetic run in fifty ended in another state."}, "notes": ["A learned potential took the relaxation's first steps, and DFT finished it. No distortion of lower symmetry was looked for, except any that an order of spins or orbitals brings, so the crystal may be unstable against one.", "The values with spin–orbit coupling rest on a further run, with no atom moved and the spins started along c. All the others leave it out.", "The hull is built from a list of measured and predicted phases of these elements, in the same method. Most of those were relaxed by a learned potential and then loosely by DFT, which in a few left the potential's cell as it was.", "Our list of phases has no other structure of this formula, so none was compared.", "r²SCAN can make the volume of a compound of divalent Eu 5% too small.", "Its gap is called direct or indirect in the zone of the magnetic cell, which is twice as large as the crystal's primitive cell and folds its bands. r²SCAN puts europium's filled 4f states too high, so the real gap may be much wider than r²SCAN's.", "With spin–orbit coupling a gap in r²SCAN+rVV10 is usually too narrow, so it needn't be nearer the real one than the gap without.", "r²SCAN+rVV10 can choose the wrong magnetic order, or give one to a crystal that really has none."], "caution": "Some of these results are doubtful; see the notes after them.", "values": {"formation_energy_eV_per_atom": -0.91, "energy_above_hull_meV_per_atom": 0, "cohesive_energy_eV_per_atom": 3.23, "band_gap_eV": 0.12, "gap_is_direct": false, "least_direct_gap_eV": 0.25, "density_g_per_cm3": 5.07, "volume_Å3_per_atom": 29.09, "magnetic_order": "antiferromagnetic", "kind_of_order_is_decided_in_this_method": false, "net_moment_μB_per_formula_unit": 0.0, "formation_energy_with_spin_orbit_eV_per_atom": -0.908, "band_gap_with_spin_orbit_eV": 0.0, "dimensions_of_bonding": 3, "is_polar": false, "nearest_neighbours_Å": {"Mg–Sb": 2.85, "Eu–Sb": 3.32}, "neighbours": {"Eu": "6 Sb at 3.32 Å and 6 Mg at 3.91 Å", "Mg": "4 Sb (3 at 2.85 and 1 at 2.90 Å), 3 Mg at 3.36 Å and 3 Eu at 3.91 Å", "Sb": "4 Mg (3 at 2.85 and 1 at 2.90 Å) and 3 Eu at 3.32 Å"}, "lowest_mixture_of_other_formulas": [{"formula": "Mg3Sb2", "space_group": "Ia-3", "share_of_atoms": 0.5, "formation_energy_eV_per_atom": -0.492, "structure_is_from": "the Materials Project"}, {"formula": "Eu2MgSb2", "space_group": "Cmc2_1", "share_of_atoms": 0.5, "formation_energy_eV_per_atom": -1.093, "structure_is_from": "OQMD"}], "energy_above_that_mixture_meV_per_atom": -117}, "measured": ["Measured at an unlisted temperature: a = 4.695 Å and c = 7.724 Å (Zeitschrift für Naturforschung B 57, 1270, 2002; COD 7222675). The relaxed volume is 1.4% smaller. In the measured cell, the relaxed fractional coordinates put every atom within 0.02 Å of its measured place.", "The measured magnetic order is antiferromagnetic, in an A-type pattern, k = (0, 0, 1/2), at 6.6 K, by neutron diffraction, on a single crystal (Pakhira et al., arXiv:2204.05261, 2022).", "The measured Néel temperature is 8 K, by heat capacity, on a single crystal (Pakhira et al., arXiv:2204.05261, 2022).", "The measured direction of the moments is in the basal plane, below 8 K, by magnetic susceptibility, on a single crystal (Pakhira et al., arXiv:2204.05261, 2022).", "The measured Weiss temperature is 3.9 K, from the magnetic susceptibility, on a single crystal (Pakhira et al., arXiv:2204.05261, 2022).", "The measured heat capacity is about 23.5 J/(K·mol of atoms), at 300 K, by calorimetry (Pakhira et al., arXiv:2204.05261, 2022).", "A real order can be non-collinear, or repeat over a longer distance than any of the few arrangements that are calculated.", "Measured: saturation moment per atom 1.4 μB (trigonal CaAl2Si2-type, single crystal, in a saturating field, 1.8 K, isothermal magnetization up to 5.5 T).", "Measured: volume 29.49 Å³/atom (diffraction)."], "structure": {"cell": {"a": 4.684, "c": 7.655}, "sites": [["Eu", "1a", 0, 0, 0], ["Mg", "2d", "1/3", "2/3", 0.3695], ["Sb", "2d", "1/3", "2/3", 0.7487]], "relaxed_in": "r²SCAN+rVV10", "before_relaxation": {"source": "a measured one from the Crystallography Open Database", "space_group": "P-3m1", "cell": {"a": 4.695, "c": 7.724}, "sites": [["Eu", "1a", 0, 0, 0], ["Mg", "2d", "1/3", "2/3", 0.3692], ["Sb", "2d", "1/3", "2/3", 0.7471]]}}, "notes_on_the_results": {"notes": ["The formation energy is relative to distorted bcc Eu (antiferromagnetic in r²SCAN+rVV10), hcp Mg and rhombohedral Sb.", "The Mg₃Sb₂ in the mixture lies 7 meV per atom below its usual form, which is in space group P-3m1 (COD 1539534).", "The relaxed crystal is itself among the listed phases, one from the Materials Project, and the Materials Project or the COD lists a sample in its space group.", "The magnetic order is undecided, since the lowest states are too close to rank with confidence.", "With spin–orbit coupling it has no gap, as the valence and conduction bands overlap by at least 0.02 eV."]}, "run_times": {"relaxation_and_ground_state": ["r²SCAN+rVV10 single point, 6 runs (spin-polarised): from 9 s (5 atoms, 75 k-points) to 17 s (5 atoms, 576 k-points, light settings) on 4 vCPUs (AMD EPYC), summing to 80 s.", "r²SCAN+rVV10 single point, 6 runs (spin-polarised): from 7 s (10 atoms, 225 k-points, light settings) to 14 s (10 atoms, 250 k-points, light settings) on 16 vCPUs (AMD EPYC), summing to 64 s.", "r²SCAN+rVV10 relaxation, 2 runs (5 atoms, spin-polarised): 7 s (144 k-points, 4 steps) and 8 s (320 k-points, 3 steps) on 16 vCPUs (AMD EPYC).", "r²SCAN+rVV10 single point with band energies, 2 runs (10 atoms, 432 k-points, spin-polarised): 11 s (bands at 11 k-points) and 17 s (bands at 69 k-points) on 16 vCPUs (AMD EPYC).", "r²SCAN+rVV10+SOC single point with band energies (10 atoms, 54 k-points, bands at 8 k-points): 64 s on 16 vCPUs (AMD EPYC).", "Together these used 51 vCPU-minutes."]}}